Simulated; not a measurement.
{"formula": "CeMgInCl6", "space_group": "P-31c", "property": "refractive index and optical absorption", "method": {"name": "r²SCAN+U by independent particles, moved to HSE06's gap, without excitons, local fields, phonons or spin–orbit coupling", "program": "dft", "known_error": "We have no test on magnets, and in our tests on 54 other crystals with direct gaps over 1.2 eV, it missed the refractive index measured below the gap by 3% on average."}, "notes": ["Spin–orbit coupling, which is left out, splits a partly filled f shell, and may change the gap and this spectrum markedly.", "The onsets share the error of HSE06's gap. We have no test on such magnets, and in our tests on 44 magnetic insulators of 3d metals HSE06 missed the measured gap by 0.7 eV on average.", "The remaining notes are on the crystal's structure and ground state.", "In our tests on UO₂, CeO₂ and CeF₃, the gap in r²SCAN+U was about 1 to 3 eV too narrow (against the measured gaps in Chen and Kaltsoyannis, J. Phys. Chem. C 126, 11426, 2022; Lukens et al., Chemical Science, 2023; and Itoh et al., Journal of Luminescence, 2009).", "r²SCAN+U can choose the wrong magnetic order, or give one to a crystal that really has none."], "caution": "Some of these results are doubtful; see the notes after them.", "values": {"refractive_index_at_long_wavelengths": 1.68, "electronic_permittivity": 2.83, "refractive_index_at_589_nm": 1.71, "refractive_index_at_589_nm_by_polarisation": {"across c": 1.71, "along c": 1.7}, "birefringence_at_long_wavelengths": 0.014, "birefringence_at_589_nm": 0.014, "abbe_number": 41, "onset_of_direct_absorption_at_1_per_μm_eV": 5.17, "onset_above_band_gap_eV": 0.8, "onset_of_direct_absorption_at_10_per_μm_eV": 6.64, "direct_absorption_at_589_nm_per_μm": 0, "efficiency_of_an_ideal_solar_cell_0.5_μm_thick_by_direct_absorption_percent": 0.0}, "structure": {"cell": {"a": 6.934, "c": 13.526}, "sites": [["Ce", "2c", "1/3", "2/3", 0.25], ["Mg", "2d", "2/3", "1/3", 0.25], ["In", "2b", 0, 0, 0], ["Cl", "12i", 0.0274, 0.3829, 0.641]], "relaxed_in": "r²SCAN+U (U = 1 eV on Ce)", "starting_structure": "a calculated one from the Alexandria database"}, "ground_state": {"method": "r²SCAN+U", "program": "dft", "energy_above_hull_meV_per_atom": 49, "magnetic_order": "ferromagnetic", "kind_of_order_is_decided_in_this_method": false}, "notes_on_the_results": {"notes": ["Every transition is moved up by 2.27 eV, which makes the least direct gap 4.42 eV, as in HSE06. The band gap in HSE06 is 4.37 eV, and without phonons nothing is absorbed between the two.", "The transition across r²SCAN+U's least direct gap, at M, is forbidden or nearly so: its Kane energy 2|p|²/m is under 0.01 eV. The first transition at that point whose mean Kane energy is 1 eV or more lies 2.35 eV higher.", "Direct absorption that is under 1 per μm, but can still matter in a thick piece, begins at the least direct gap of 4.42 eV.", "The polarisations' onsets lie close together: their spread, from where one reaches 1 per μm to where all do, is 0.02 eV.", "Up to 11 eV, the mean ε₂, smoothed by 0.1 eV, has peaks of 0.38 at 6.1 eV, 3.1 at 7.0 eV, 3.2 at 7.7 eV and 3.7 at 8.9 eV.", "The shift exceeds the gap that it corrects, so the strength of the absorption near the edge is uncertain. Where that absorption is strong, the index is uncertain too, even at long wavelengths. In a magnet one shift for all transitions is crude, and those within an ion's own shell, which colour many such crystals, are missing. r²SCAN+U misplaces the f levels of Ce, so the transitions from or to them are unreliable.", "The remaining notes are on the crystal's structure and ground state.", "The magnetic order is undecided, since the lowest states are too close to rank with confidence."]}, "run_times": {"this_property": ["HSE06 single point with band energies (18 atoms, 18 k-points, bands at 2 k-points, spin-polarised): 2.0 min on 16 vCPUs (AMD EPYC).", "r²SCAN+U single point with independent-particle optics, 2 runs (18 atoms, 75 k-points, spin-polarised): 42 s (1 k-point for the optics, 59 empty bands) and 7.2 min (122 empty bands, k·p interpolation between the k-points) on 16 vCPUs (Intel Xeon).", "Together these used 2.6 vCPU-hours."]}}